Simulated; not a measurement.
{"formula": "Mg2Pt", "space_group": "I4/mcm", "property": "optical response and colour of a metal", "method": {"name": "r²SCAN", "program": "dft", "known_error": "In our tests on 21 metals, its reflectance near 633 nm missed the measured one by 4 percentage points in the median, but by 19 to 28 in copper, TiN and AuAl₂, and in an earlier test by 38 in VN."}, "notes": ["The spectrum is that of independent particles, without local fields or spin–orbit coupling. The free electrons' damping isn't calculated, but taken as 0.1 eV. The transitions between bands are smeared by 0.1 eV, and their lifetimes, which would smooth peaks and dips, are left out.", "The lowest plasmon is taken as the first energy at which ε₁ rises through zero with an ε₂ under 2, or under 5 if that zero is sharp. The strongest peak of energy loss can lie far higher. Over 8 eV ε₁ often grazes zero, so the plasmon can be many eV wide, and another zero could have counted. Its energy hasn't been tested against measurement."], "values": {"unscreened_plasma_energy_of_free_electrons_eV": 4.86, "least_unscreened_plasma_energy_over_polarisations_eV": 3.9, "polarisation_of_plasmon_and_onset": "across c", "lowest_plasmon_eV": 8.34, "interband_onset_eV": null, "reflectance_percent": {"450 nm": 55, "550 nm": 69, "633 nm": 69, "650 nm": 68}, "permittivity_at_633_nm": {"ε1": -7.8, "ε2": 8.4}, "interband_ε2": {"0.5 eV": 44, "0.75 eV": 23, "1 eV": 26, "1.25 eV": 17, "1.5 eV": 12, "2 eV": 8.2, "3 eV": 9.0, "5 eV": 4.7}, "plasmonic_quality_−ε1/ε2_at_633_nm": 0.93, "colour_CIELAB": {"L*": 86, "a*": -4, "b*": 11, "C*": 12}, "sunlight_absorbed_by_an_opaque_piece_percent": 30, "daylight_through_a_10_nm_film_percent": 36, "width_of_hyperbolic_range_eV": 0.14, "absorption_of_a_small_sphere_in_water_um2_per_um3": {"400 to 700 nm": 27, "700 to 1350 nm": 5.9}, "mean_interband_ε2_from_800_to_2500_nm": 22}, "structure": {"cell": {"a": 6.306, "c": 5.647}, "sites": [["Mg", "8h", 0.1825, 0.6825, 0], ["Pt", "4a", 0, 0, 0.25]], "relaxed_in": "r²SCAN", "starting_structure": "a calculated one from the Materials Project"}, "ground_state": {"method": "r²SCAN", "program": "dft", "energy_above_hull_meV_per_atom": 0, "magnetic_order": "none"}, "notes_on_the_results": {"notes": ["A reflectance is a flat surface's at normal incidence, and the colour is that of its mirror reflection in daylight. They and ε are means over polarisations. The film is free-standing, and the sunlight is AM1.5G. The sphere is far smaller than the wavelength, and a value for a range is a mean over photon energy.", "The crystal is so anisotropic that the film is calculated from the whole tensor of ε, and not from its mean. The film's value is the daylight that passes through flat grains which are much wider than the wavelength, averaged over all their orientations, for unpolarised light that falls face on. A single crystal 10 nm thick would pass 34 to 46%, depending on its orientation. A film whose grains are far smaller than its thickness would pass 36%, by Bruggeman's effective medium. We haven't tested either model of the grains against a measured film, and grains of a size between them can give a value outside both.", "The free electrons' plasma energy is 4.86 eV (5.3 across c and 3.9 along c). The plasmon is given for light polarised across c, where the crystal conducts best. With the transitions between bands, the lowest plasmon lies at 8.34 eV, where that polarisation's ε₁ rises through zero and ε₂, with the free electrons' part, is 1.6.", "Up to 8 eV, the mean ε₂ of the transitions between bands has a local peak of 9.4 at 3.2 eV. For light polarised across c, the ε₂ of the transitions between bands is already over 1 at 0.3 eV, the lowest energy that is looked at, so no onset is given. A clear window, in which it stays under 1 just above the plasmon, is looked for only where the plasmon lies under 5 eV.", "At 633 nm, by axis, ε is −17 + 6.9i across c and 10 + 11i along c. Depending on the polarisation, it reflects 84% across c and 39% along c, a contrast of 45 points.", "Between 0.5 and 5 eV, a small sphere of it in water absorbs with its most prominent peak at 2.80 eV, where its cross-section for each volume is 55 μm² per μm³ and ε is −4.0 + 3.9i for the polarisation that absorbs most. By 5 eV that cross-section has risen further, to 98. The sphere's plasmon needs ε₁ near −3.5 and a small ε₂.", "From 1.76 eV to 1.90 eV the crystal is hyperbolic: ε₁ is negative for one polarisation and positive for another, and in both larger in size than ε₂. The loss matters least at 1.84 eV, where ε is −19 + 8.4i across c and 8.8 + 8.2i along c. Its lower end is set by the positive ε₁, where ε is 6.8 + 6.8i along c. Its upper end is set by the positive ε₁, where ε is 9.9 + 9.9i along c."]}, "run_times": {"this_property": ["r²SCAN single point with independent-particle optics (6 atoms, 8×8×8 k-mesh, 44 empty bands): 2.6 min on 4 vCPUs (AMD EPYC)."]}}